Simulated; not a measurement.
{"formula": "NiVF6", "space_group": "P-1", "property": "effective masses", "method": {"name": "r²SCAN+U without spin–orbit coupling or phonons, as the bare bands' conductivity masses, averaged over each edge's carriers at 300 K", "program": "The DFT code and BoltzTraP2 26.3.1"}, "notes": ["A carrier's mass is the harmonic mean over directions.", "The distance to the next band is the least at one k-point, among the states within 0.1 eV of the edge.", "The moments are held in their order, which a real crystal may have lost at 300 K. Another order, even of nearly the same energy, can halve or double a heavy mass.", "Values are capped at 50 mₑ. A heavier mass is only rough, and the interpolation's noise can make it far too light.", "These masses can depend strongly on the U, and with the same U two codes differed by a quarter in one of our tests. Real carriers in such a crystal may hop as small polarons, which are left out.", "The remaining notes are on the crystal's structure and ground state.", "The crystal's structure is within 0.1 Å of space group R-3.", "In our tests on five chlorides and bromides, the gap in r²SCAN with a U was up to 1.5 eV too narrow. We have tested no fluoride, whose gap may be several eV too narrow.", "r²SCAN+U can choose the wrong magnetic order, or give one to a crystal that really has none.", "With a U, an order of the d orbitals can distort a crystal far more than it really does."], "caution": "Some of these results are doubtful; see the notes after them.", "structure": {"cell": {"a": 4.961, "b": 4.977, "c": 5.298, "alpha": 89.74, "beta": 62.12, "gamma": 60.35}, "sites": [["Ni", "1a", 0, 0, 0], ["V", "1g", 0, 0.5, 0.5], ["F", "2i", 0.1201, 0.141, 0.2649], ["F", "2i", 0.1266, 0.2608, 0.7432], ["F", "2i", 0.4791, 0.3783, 0.2542]], "relaxed_in": "r²SCAN+U (U = 2.4 eV on Ni and 1 eV on V)", "starting_structure": "a calculated one, made by putting other elements into a structure from the Materials Project or the Crystallography Open Database and relaxing it with the learned potential PET-OMat"}, "values": {"electron_mass_mₑ": 35, "electron_masses_by_direction_mₑ": {"at 6° from a": 18, "at 8° from [1−1−1]": 49, "at 11° from [01−1]": "over 50"}, "electron_density_of_states_mass_mₑ": 22, "effective_density_of_conduction_states_at_300_K_per_cm3": 2.5e+21, "distance_to_the_next_conduction_band_of_its_spin_eV": 0.0, "hole_mass_mₑ": 20, "hole_masses_by_direction_mₑ": {"at 18° from [1−1−1]": 14, "at 18° from a": 20, "at 10° from [01−1]": 36}, "hole_density_of_states_mass_mₑ": 12, "effective_density_of_valence_states_at_300_K_per_cm3": 1e+21, "distance_to_the_next_valence_band_of_its_spin_eV": 1.33}, "ground_state": {"method": "r²SCAN+U", "program": "dft", "energy_above_hull_meV_per_atom": 0, "magnetic_order": "antiferromagnetic"}, "notes_on_the_results": {"notes": ["Electrons: 17.6 mₑ at 6° from a, 48.9 at 8° from [1−1−1] and 110 at 11° from [01−1], with a harmonic mean of 34.8. Their density-of-states mass, with all bands and valleys, is 21.6 mₑ. At the edge's own wavevector, the next band of its spin lies 0.05 eV higher. Among the states within 0.1 eV of the edge, that vertical distance falls to zero.", "The gap of these bands, 1.42 eV, is well under HSE06's, 3.29, but HSE06 can overstate the gaps of such compounds, so either may be the nearer.", "The magnetic cell is twice as large as the crystal's primitive cell. That folds the bands, so the next band can be the same one, brought from another wavevector.", "The remaining notes are on the crystal's structure and ground state.", "The crystal's relaxation began in space group R-3 with 8 atoms in the primitive cell, and didn't keep that symmetry."], "on_the_method": {"known_error": "We have no test on magnets or on bands as narrow as its electrons' and holes', whose masses depend strongly on the functional and the U, and whose real carriers often hop as small polarons."}}, "run_times": {"this_property": ["r²SCAN+U single point with band energies, 4 runs (16 atoms, 256 k-points, spin-polarised): from 22 s (bands at 130 k-points) to 46 s (bands at 320 k-points) on 16 vCPUs (AMD EPYC), summing to 2.4 min.", "BoltzTraP2, band interpolation and Boltzmann transport (16 atoms, 6 bands, 231 irreducible k-points): 5 s on 4 vCPUs (AMD EPYC).", "Together these used 39 vCPU-minutes."]}}